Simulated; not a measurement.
{"formula": "Y2(CN2)3", "space_group": "R-3c", "property": "point defect", "of": {"defect": "Mn on Y's site"}, "method": {"name": "HSE06 supercell at one k-point, with the atoms held where r²SCAN left them after a search in PBEsol, and corrected for its size", "program": "VASP 6.6.1, with our DFT code for the band gap and the permittivities, and pydefect 0.10.1 for the correction", "known_error": "Twelve levels of V to Ni in five semiconductors, none an oxide or halide, lay 0.2 eV too near the valence band on average and up to 0.75."}, "notes": ["Charges from +4 to −2 were calculated, in a supercell of 66 atoms whose images lie 10.6 Å apart. There, at one mean-value k-point, away from Γ, VASP relaxed 42 defect structures with PBEsol, and then, with r²SCAN, the best at each charge that the defect held. A relaxation stops, often at its first step in the second functional, once it is predicted to gain under 4 meV more in the first or 8 meV in the second, and that gain is counted. One that runs out of steps may have up to 50 meV left. The size correction (after Kumagai and Oba) uses a static permittivity of 6.0 to 12.7 by axis.", "VASP then ran HSE06 on four of the defect's structures and on the perfect cell, with the atoms held. Those are the states that were stable in r²SCAN or might become so, with any other spin that lay lowest in PBEsol but that neither of the two could hold, and the hybrid hasn't tested any other charge. The valence-band top is the perfect cell's highest level, moved by r²SCAN's step from its k-point to the true top, and the gap of 5.2 eV is HSE06's by our DFT code.", "Only the nearest neighbours are listed, so longer bonds may be left out.", "The remaining notes are on the crystal's structure and ground state.", "The gap in r²SCAN is typically 20 to 30% too narrow, by our tests."], "caution": "Some of these results are doubtful; see the notes after them.", "values": {"host_band_gap_eV": 5.22, "stable_charges": [1, 0, -1], "transition_levels": [{"charges": "+1/0", "above_valence_band_eV": 0.82, "below_conduction_band_eV": 4.4}, {"charges": "0/-1", "above_valence_band_eV": 1.6, "below_conduction_band_eV": 3.63}]}, "structure": {"cell": {"a": 6.451, "c": 29.738}, "sites": [["Y", "12c", 0, 0, 0.1635], ["C", "18e", 0.2926, 0, 0.25], ["N", "36f", 0.0065, 0.4143, 0.9553]], "relaxed_in": "r²SCAN", "starting_structure": "a calculated one from the Materials Project"}, "ground_state": {"method": "r²SCAN", "program": "our DFT code", "energy_above_hull_meV_per_atom": 7, "magnetic_order": "none"}, "notes_on_the_results": {"notes": ["As the Fermi level rises through the gap, the defect's charge goes from +1 to 0, then −1. (+1/0) lies 0.82 eV above the valence-band top and 4.40 eV below the conduction-band bottom. (0/−1) lies 1.60 eV above the valence-band top and 3.63 eV below the conduction-band bottom.", "Counting from the valence-band top, the study from r²SCAN's energies, in the same gap, has (+1/0) at 1.40 eV; (0/−1) at 2.02 eV.", "At a charge of +1, with three unpaired electrons and 85% of the atoms' spin on one Mn, it has 6 N at 2.02 to 2.08 Å, where Y had 6 N at 2.34 to 2.39 Å. At a charge of 0, with four unpaired electrons and 92% of the atoms' spin on one Mn, it has 6 N at 2.05 to 2.46 Å, where Y had 6 N at 2.34 to 2.39 Å. At a charge of −1, with five unpaired electrons and 97% of the atoms' spin on one Mn, it has 6 N at 2.25 to 2.34 Å, where Y had 6 N at 2.34 to 2.39 Å.", "In HSE06 some of the charge is in a band at a charge of +4, so that state is left out.", "At a charge of −1 at least one starting structure didn't settle, or rearranged the whole cell, and is left out. Where Mn has a partly filled d or f shell, its levels are less sure, since its structures and spins come from semilocal functionals, and a hybrid too can misplace such a shell.", "HSE06 often makes so wide a gap too narrow, by a few tenths of an eV or, in the widest, by over 2 eV, so levels may lie further from one edge or both than is given, and one just inside the true gap may be missed.", "The remaining notes are on the crystal's structure and ground state.", "The crystal lies 7 meV per atom above another structure of this formula, one built by analogy with a form of Tm₂C₃N₆, in space group C2/m."]}, "run_times": {"this_property": ["Our DFT code, r²SCAN single point (22 atoms, 36 k-points): 7 s on 4 vCPUs (AMD EPYC).", "Our DFT code, HSE06 single point with band energies (22 atoms, 25 k-points, bands at 4 k-points): 77 s on 16 vCPUs (AMD EPYC).", "Our DFT code, r²SCAN single point with band energies (22 atoms, 64 k-points, bands at 4 k-points): 10 s on 4 vCPUs (AMD EPYC).", "Our DFT code, r²SCAN DFPT Γ-point phonons, permittivity and Born charges with their ground state (22 atoms, 36 k-points, further k-points of its own for the field's response): 47 s on 16 vCPUs (Intel Xeon).", "pydefect, finite-size charge corrections, 43 runs: 1 to 3 s each on 4 vCPUs, summing to 1.7 min.", "Its runs, timed or not, include those on the perfect crystal, and the semilocal search for the defect's structures."]}}